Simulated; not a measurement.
{"formula": "C2H3CuO2", "space_group": "P2_1/m", "property": "lattice thermal conductivity", "of": {"temperature_K": 300}, "method": {"name": "the phonons' Boltzmann equation by relaxation times, with three-phonon and isotope scattering, and wave-like tunnelling between branches, on forces from r²SCAN+rVV10", "program": "The DFT code and phono3py 4.13, with our own scripts for the force constants", "known_error": "In our tests near 300 K, some in PBEsol, crystals that were too anharmonic for this method or had imaginary modes came out at 0.3 to 4 times the measured value."}, "notes": ["Hydrogen's zero-point motion is large, and its effect on the force constants is left out. An element's sites are numbered in the order in which the structure lists them.", "Wavevectors q are in the reciprocal axes of the conventional cell.", "The remaining notes are on the crystal's structure and ground state.", "r²SCAN binds monovalent Cu in oxides too weakly against divalent Cu and the metal, by about 0.1 eV for each Cu atom in our test against measurement. So it makes Cu₂O unstable against CuO and Cu, though the real one is stable.", "r²SCAN+rVV10 puts Cu's and Ag's filled d levels too high, so such a compound's gap is typically 0.6 to 1.1 eV too narrow, and can close."], "caution": "Some of these results are doubtful; see the notes after them.", "values": {"conductivity_W_per_m_K": null}, "structure": {"cell": {"a": 5.136, "b": 5.762, "c": 9.839, "beta": 92.63}, "sites": [["Cu", "2e", 0.0875, 0.25, 0.0405], ["Cu", "2e", 0.6618, 0.25, 0.9171], ["H", "2e", 0.4051, 0.25, 0.6259], ["H", "2e", 0.6399, 0.25, 0.4188], ["H", "4f", 0.1264, 0.0977, 0.559], ["H", "4f", 0.3811, 0.0984, 0.3287], ["C", "2e", 0.0741, 0.25, 0.7518], ["C", "2e", 0.1938, 0.25, 0.6161], ["C", "2e", 0.5088, 0.25, 0.3289], ["C", "2e", 0.6546, 0.25, 0.2008], ["O", "2e", 0.2226, 0.25, 0.8585], ["O", "2e", 0.5145, 0.25, 0.0899], ["O", "2e", 0.8277, 0.25, 0.7517], ["O", "2e", 0.9, 0.25, 0.2057]], "relaxed_in": "r²SCAN+rVV10", "starting_structure": "a measured one from the Crystallography Open Database"}, "ground_state": {"method": "r²SCAN+rVV10", "program": "dft", "energy_above_hull_meV_per_atom": 153, "magnetic_order": "none"}, "notes_on_the_results": {"notes": ["The conductivity isn't settled, since the fitted force constants give imaginary phonons, among them one of 45i cm⁻¹ at q = (1/3, 0, 0) (in the Brillouin zone of P2_1/m), moving the atoms mostly along b, with 34% of its kinetic energy on H (28% on H3), 33% on C (18% on C2) and 23% on Cu (15% on Cu2), so the crystal is probably unstable at 0 K in this method.", "With the imaginary modes simply left out, phono3py gives 1.4 W/(m K) at 300 K, as a mean over directions, with principal values from 1.1 to 1.6. That is by relaxation times and tunnelling, and without four-phonon scattering. It may be far off, and counts as no value. In our test in DFT, five real crystals with modes of up to 110i cm⁻¹ came out at 0.3 to 1.9 times their measured conductivities.", "Its harmonic spectrum, by frozen waves, leaves it unsettled whether any mode is imaginary. The lowest came out at 45i cm⁻¹ at Γ.", "The remaining notes are on the crystal's structure and ground state.", "Its volume ends 8% smaller and its cell's b ends 7% shorter than in the measured structure from which it began. The calculation leaves out thermal and zero-point expansion."]}, "run_times": {"this_property": ["Drawing of randomly displaced supercells: 4 s on 4 vCPUs (AMD EPYC).", "r²SCAN+rVV10 single point, 74 runs: from 10 s (96 atoms, 8 k-points) to 34 s (160 atoms, 12 k-points) on 16 vCPUs (AMD EPYC), summing to 24 min.", "r²SCAN DFPT permittivity and Born charges with their ground state (32 atoms, 48 k-points, further k-points of its own for the field's response): 26 s on 16 vCPUs (AMD EPYC).", "phono3py, harmonic phonons, after a fit of force constants to given forces (32 atoms, 147 q-points): 6.1 min on 16 vCPUs (AMD EPYC).", "phono3py, phonon Boltzmann transport by relaxation times with three-phonon scattering, after a fit of force constants to given forces (32 atoms, 147 q-points): 7.7 min on 16 vCPUs (AMD EPYC).", "Together these used 10 vCPU-hours."]}}